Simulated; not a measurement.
{"formula": "Hf2MoCo3", "space_group": "P6_3/mmc", "property": "Bader charges", "method": {"name": "r²SCAN, with Bader's analysis of the density", "program": "our DFT code", "known_error": "In our tests on over 100 crystals, our DFT code's and VASP's mean charges of an element differed by 0.01 e in the median, and by about 0.3 e at most, in perchlorates, where our DFT code's match a calculation with all the electrons."}, "notes": ["Sites are numbered by element in the order of the structure's list, and are given only where an element's atoms differ by 0.05 e or more.", "A range is over the atoms of one site, which the magnetic order or its distortion makes unlike.", "A Bader charge is not an oxidation state: in a salt it's usually smaller, and in an alloy it also counts how the atoms share the space.", "Our own script averages the atoms' charges, and gives any maximum of the density on a bond between two like atoms of a non-metal or metalloid to those atoms.", "Electrons between the atoms, as in an electride, count as an atom's unless the density has a maximum there.", "The values leave out spin–orbit coupling.", "The remaining notes are on the crystal's structure and ground state.", "r²SCAN puts the magnetic metals Cr, Fe and Co too low in energy beside many of their compounds, so one that has been made can seem unstable, most of all where that element is among its competing phases.", "r²SCAN can give a metal moments that are too large, or that the real one lacks, and can choose the wrong order."], "caution": "The crystal's structure or ground state is in some doubt; see the notes after the results.", "structure": {"cell": {"a": 5.033, "c": 8.07}, "sites": [["Hf", "4f", "1/3", "2/3", 0.0609], ["Mo", "2a", 0, 0, 0], ["Co", "6h", 0.8272, 0.6544, 0.25]], "relaxed_in": "r²SCAN", "starting_structure": "a calculated one, made by putting other elements into a structure from the Materials Project or the Crystallography Open Database and relaxing it with the learned potential PET-OMat"}, "values": {"mean_charges_e": {"Hf": 1.4, "Mo": -0.47, "Co": -0.77}, "charges_of_unlike_sites_e": {"Co": {"from": -0.81, "to": -0.76}}, "mean_basin_volumes_Å3": {"Hf": 14.0, "Mo": 17.5, "Co": 14.3}}, "ground_state": {"method": "r²SCAN", "program": "our DFT code", "energy_above_hull_meV_per_atom": 95, "magnetic_order": "antiferromagnetic"}, "notes_on_the_results": {"notes": ["The remaining notes are on the crystal's structure and ground state.", "In its magnetic order, a distortion strains the crystal by up to 1.3% and shifts atoms by up to 0.04 Å, which is averaged out in the structure that is given."]}, "run_times": {"this_property": ["Our DFT code, r²SCAN single point with Bader charges (24 atoms, 240 k-points, spin-polarised): 2.4 min on 16 vCPUs (AMD EPYC)."]}}